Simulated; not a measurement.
{"formula": "CsNbB2O6", "space_group": "Pmn2_1", "property": "electronic permittivity and Born charges", "method": {"name": "HSE06 perturbation theory, with the ions held, on the structure from r²SCAN", "program": "dft", "known_error": "In our tests of HSE06 on 19 crystals without moments, the electronic permittivity was typically 2% from the measured one, and at worst 35% too low."}, "notes": ["Those differ slightly, which adds to the error of any difference between the runs, and can by itself fail a check.", "The indices and the reflectance, at normal incidence, hold well below the gap and above the vibrations, and the polarisability is by Clausius and Mossotti's relation. A single permittivity is a mean over directions, and the single index and the reflectance follow from the mean electronic permittivity. The principal indices are listed lowest first, and the birefringence is their spread.", "Tensors have x along a and y in the plane of a and b, and a Born tensor is that of the atom at its site's listed position, with a row for each direction of the field. An element's sites are numbered in the structure's order.", "The structure's stability wasn't tested in HSE06.", "The remaining notes are on the crystal's structure and ground state.", "In a wide-gap oxide of Ti, V, Nb, Ta, Mo or W, the gap in r²SCAN is typically 0 to 15% below the measured edge of absorption, by our tests."], "caution": "Some of these results are doubtful; see the notes after them.", "values": {"electronic_permittivity": 3.09, "refractive_index": 1.76, "principal_refractive_indices": [1.721, 1.764, 1.787], "birefringence": 0.066, "reflectance_below_the_gap": 0.076, "electronic_polarisability_Å3_per_formula_unit": 14.5, "electronic_permittivity_tensor": [[3.11, 0, 0], [0, 2.96, 0], [0, 0, 3.19]], "born_charges_e": [{"site": "Cs", "mean": 1.35, "tensor": [[1.42, 0, 0], [0, 1.35, 0.1], [0, 0.05, 1.3]]}, {"site": "Nb", "mean": 6.57, "tensor": [[6.11, 0, 0], [0, 7.05, 0.08], [0, 0.01, 6.55]]}, {"site": "B", "mean": 2.62, "tensor": [[3.48, 0.32, 0.83], [0.11, 0.83, 0.37], [0.7, 0.65, 3.55]]}, {"site": "O1", "mean": -1.77, "tensor": [[-2.96, 0, 0], [0, -0.67, -0.11], [0, -0.2, -1.68]]}, {"site": "O2", "mean": -2.47, "tensor": [[-1.02, 0, 0], [0, -5.33, -0.02], [0, -0.01, -1.08]]}, {"site": "O3", "mean": -2.13, "tensor": [[-1.98, -0.18, -1.07], [-0.11, -1.03, -0.37], [-0.93, -0.5, -3.36]]}, {"site": "O4", "mean": -2.33, "tensor": [[-3.28, -0.43, 1.78], [-0.3, -1.0, 0.22], [1.86, 0.36, -2.73]]}]}, "structure": {"cell": {"a": 7.579, "b": 3.996, "c": 9.766}, "sites": [["Cs", "2a", 0, 0.0305, 0], ["Nb", "2a", 0, 0.3859, 0.3897], ["B", "4b", 0.1632, 0.5111, 0.678], ["O", "2a", 0, 0.5346, 0.7439], ["O", "2a", 0, 0.937, 0.3889], ["O", "4b", 0.1765, 0.4408, 0.5429], ["O", "4b", 0.191, 0.4346, 0.2551]], "relaxed_in": "r²SCAN", "starting_structure": "a measured one from the Crystallography Open Database"}, "ground_state": {"method": "r²SCAN", "program": "dft", "energy_above_hull_meV_per_atom": 0, "magnetic_order": "none"}, "notes_on_the_results": {"notes": ["The field's k-mesh was a little too coarse. So HSE06's response is corrected by two thirds of the change that r²SCAN shows from that mesh to a converged one, since HSE06's electronic permittivity changed by about that share in our tests. Uncorrected, the mean electronic permittivity is 3.06."]}, "run_times": {"this_property": ["HSE06 single point (20 atoms, 8 k-points): 17 s on 16 vCPUs (Intel Xeon).", "HSE06 DFPT permittivity and Born charges with their ground state (20 atoms, 8 k-points): 6.5 min on 16 vCPUs (Intel Xeon).", "r²SCAN DFPT permittivity and Born charges with their ground state (20 atoms, 8 k-points): 2.1 min on 4 vCPUs (Intel Xeon).", "r²SCAN DFPT permittivity and Born charges with their ground state (20 atoms, 36 k-points, further k-points of its own for the field's response): 16 s on 16 vCPUs (AMD EPYC).", "Together these used 2.0 vCPU-hours."]}}